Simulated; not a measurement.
{"conductor": "RuAl (CsCl type)", "grain_boundary": "asymmetric 52.2° boundary (3 -4 0)/(2 -11 10) (Σ75)", "guest": "O", "series": ["One O atom in each repeat of the asymmetric 52.2° boundary (3 -4 0)/(2 -11 10) (Σ75) of RuAl (CsCl type)"], "method_of_the_energies": "Plane-wave PAW DFT in our DFT code, at 0 K, without vibrations or spin–orbit coupling. The periodic cell has 312 atoms, and two boundaries about 16 Å apart, which an inversion makes alike. r²SCAN relaxed its atoms (to 0.015 eV/Å, on a coarser mesh, and without the program's test for saddles) and its third vector. The energies are single points on a mesh of 16 k-points in the whole zone, in a single layer along the normal, with a Gaussian smearing of 0.15 eV extrapolated to none, and with the search for lower electronic states on. Those in PBEsol and RPBE are on r²SCAN's structures, scaled evenly to each method's own bulk volume. The plane waves fade out smoothly around 540 eV in r²SCAN, 510 eV in PBEsol and 510 eV in RPBE. The segregation energy is the cost of moving the guest to the boundary from the perfect crystal, so a negative one favours the boundary. In the perfect crystal the guest is taken as an added atom, and has the lowest of 1 form that r²SCAN relaxed, in holes that a learned potential proposed. That cell is fixed, and has 144 sites and 70 k-points. Any of the host's formula units that are gained or lost count at the bulk's energy. The clean boundary has the same cutoffs and k-points.", "method_of_the_resistance": "Landauer transmission at zero bias between two semi-infinite perfect crystals, from plane-wave PAW DFT in our DFT code, in r²SCAN, PBEsol and LAK (the meta-GGA of Lebeda, Aschebrock and Kümmel), all on one structure. The junction's potential comes from a slab of 459 atoms, with about 15 Å or more of each crystal, k-points that span 38 Å or more, a Gaussian smearing of 0.1 eV and no search for lower electronic states. Each crystal's potential comes from a bulk run of its own. The plane waves fade out smoothly around 540 eV in r²SCAN, 510 eV in PBEsol and 570 eV in LAK. The conductance per area, G, is averaged over the electrons' energies at 300 K, with the atoms at rest, and is summed over 50 inequivalent k-points in r²SCAN, on a fixed mesh of 12×8. With G₁ and G₂ the perfect crystals' ballistic conductances, the specific resistance is 1/G − (1/G₁ + 1/G₂)/2, a formula that takes the arriving electrons' directions to be randomised. 1 fΩ m² is 10⁻¹⁵ Ω m². The junction is one boundary of the periodic cell, cut midway to the next on each side, and not relaxed again. The program's second, refined self-consistent run was left out.", "structure_found_by": "The clean boundary is the lowest that r²SCAN relaxed after a search on learned potentials. The learned potential PET-MAD relaxed one O atom in each of 222 of the boundary's holes, which gave 127 unlike sites that lie within 4 Å of its plane and beside a disturbed atom. This series takes that potential's three lowest, and others spread evenly over its ranks. This one was number 41 from the lowest, and r²SCAN relaxed it, with no annealing. The guests repeat with the cell.", "tests": "For three lone O and C atoms at such boundaries in Ru and Cu, finer meshes at the boundary changed the segregation energy by at most 0.025 eV (2.5%). A finer sum over k-points, with 15 Å of each crystal in place of 11, changed the added resistance by at most 3% of itself. Thicker grains weren't tested with a guest. Without one, grains about 1.7 times as thick changed the resistance by 7% in MoSi2, by 4% in Cu and by under 2% in seven other conductors. On 15 ordered grain boundaries in 11 conductors, 25 Å of each crystal in the slab changed the resistance by at most 0.5%. As a second code, SIESTA with TBtrans repeated 21 of our smaller general boundaries and faults in PBEsol, on the same structures and by the same formula. Of those, 9 had guests, and all were drawn at random. Our DFT code's whole resistance differed from SIESTA's by a median 0.9%, and by at most 19%.", "lab_check": "We found no usable measurement of what a known amount of an impurity adds to a boundary's resistance. On elemental metals' clean boundaries this method missed its lab check, as in earlier studies, since real polycrystals resisted up to several times as much. These energies haven't been compared with measurements.", "geometry": {"chosen": "At random, from the boundaries with unlike planes on the two sides that fit a small periodic cell, are turned by over 15° and lie over 10° from a symmetric one, leaving out those near Σ3 to Σ11. It stands for a general boundary, but isn't a draw from a real film's.", "lower grain": {"plane": "(3 -4 0)", "along_x": "[0 0 -1]"}, "upper grain": {"plane": "(2 -11 10)", "along_x": "[-1 -2 -2]"}, "disorientation_deg": 52.2, "that_smallest_equivalent_rotation's_axis_from_the_boundary's_normal_deg": 90, "sigma": 75, "largest_strain_of_either_grain_in_the_plane_percent": 0.0, "r²SCAN_lattice_constants_A": [2.983, 2.983, 2.983]}, "guests_per_nm2": 0.75, "segregation_energy_eV": {"r²SCAN": -0.46, "PBEsol": -0.47, "RPBE": -0.47}, "resistance": {"r²SCAN": {"specific_resistance_fOhm_m2": 1.48, "conductance_per_fOhm_m2": 0.4522, "perfect_crystal's_ballistic_conductance_per_fOhm_m2": {"lower grain": 1.36, "upper grain": 1.36}, "percent_of_channels_reflected": {"lower grain": 66.7, "upper grain": 66.8}, "percent_that_must_reflect_for_want_of_a_channel_at_the_same_wavevector_of_this_cell": {"lower grain": 4.0, "upper grain": 4.0}, "change_in_the_resistance_on_every_other_k_point_percent": -0.4}, "PBEsol": {"specific_resistance_fOhm_m2": 1.41, "conductance_per_fOhm_m2": 0.4667, "perfect_crystal's_ballistic_conductance_per_fOhm_m2": {"lower grain": 1.36, "upper grain": 1.37}, "percent_of_channels_reflected": {"lower grain": 65.7, "upper grain": 65.8}, "percent_that_must_reflect_for_want_of_a_channel_at_the_same_wavevector_of_this_cell": {"lower grain": 4.0, "upper grain": 4.0}, "change_in_the_resistance_on_every_other_k_point_percent": -0.2}, "LAK": {"specific_resistance_fOhm_m2": 1.56, "conductance_per_fOhm_m2": 0.4358, "perfect_crystal's_ballistic_conductance_per_fOhm_m2": {"lower grain": 1.35, "upper grain": 1.36}, "percent_of_channels_reflected": {"lower grain": 67.8, "upper grain": 68.0}, "percent_that_must_reflect_for_want_of_a_channel_at_the_same_wavevector_of_this_cell": {"lower grain": 4.0, "upper grain": 4.0}, "change_in_the_resistance_on_every_other_k_point_percent": 0.2}}, "its_range_across_methods_as_percent_of_their_mean": 10.0, "resistivity_that_one_such_boundary_across_a_line_every_10_nm_would_add_uOhm_cm": {"r²SCAN": 14.8, "PBEsol": 14.1, "LAK": 15.6}, "the_clean_boundary": {"r²SCAN_energy_J_m2": 1.7, "specific_resistance_fOhm_m2": {"r²SCAN": 1.34, "PBEsol": 1.28, "LAK": 1.41}}, "added_resistance": {"fOhm_m2": {"r²SCAN": 0.136, "PBEsol": 0.131, "LAK": 0.144}, "as_percent_of_the_clean": {"r²SCAN": 10.1, "PBEsol": 10.2, "LAK": 10.2}, "agreement": "Every method has the resistance rise.", "fOhm_m2_on_every_other_k_point": {"r²SCAN": 0.14, "PBEsol": 0.134, "LAK": 0.147}}, "the_boundary": {"about": "In r²SCAN, against the perfect crystal with as many atoms. An atom is disturbed if its dozen or so nearest neighbours lie, as a root mean square, over 0.26 Å from their places on either side, where one of the wrong element counts as missing. Those counts, the distances and the holes are of the host's atoms alone. A guest's neighbours reach to 1.25 times its shortest bond to another element, allowing for the atoms' sizes.", "guests": [{"height_over_the_boundary's_plane_A": 1.8, "neighbours_A": [["Al", 1.85], ["Al", 1.86], ["Ru", 2.13], ["Ru", 2.22], ["Ru", 2.24], ["Ru", 2.3]], "Voronoi_volume_A3": 9.2, "Bader_charge_e": -1.48}], "the_guest_in_the_bulk": {"sort": "an added atom", "neighbours_A": [["Al", 1.81], ["Al", 1.81], ["Ru", 2.16], ["Ru", 2.16], ["Ru", 2.16], ["Ru", 2.16]], "Voronoi_volume_A3": 8.4, "Bader_charge_e": -1.46}, "farthest_that_a_host_atom_moved_A": 0.49, "with_the_guests": {"repeat's_area_A2": 133.5, "excess_volume_A3_per_A2": 0.4, "disturbed_atoms_per_nm2": 37.5, "thickness_of_their_layer_A": 5.9, "change_in_pairs_within_2.78_A_per_nm2": {"Al–Al": 7.5, "Al–Ru": -33.7, "Ru–Ru": 11.2}, "shortest_distances_A": {"Al–Al": {"here": 2.47, "in_the_bulk": 2.98}, "Al–Ru": {"here": 2.37, "in_the_bulk": 2.58}, "Ru–Ru": {"here": 2.38, "in_the_bulk": 2.98}}, "roomiest_hole's_distance_to_its_atoms_A": {"here": 2.18, "in_the_bulk": 1.67}}, "clean": {"repeat's_area_A2": 133.5, "excess_volume_A3_per_A2": 0.36, "disturbed_atoms_per_nm2": 35.2, "thickness_of_their_layer_A": 5.2, "change_in_pairs_within_2.78_A_per_nm2": {"Al–Al": 6.7, "Al–Ru": -33.0, "Ru–Ru": 10.5}, "shortest_distances_A": {"Al–Al": {"here": 2.46, "in_the_bulk": 2.98}, "Al–Ru": {"here": 2.38, "in_the_bulk": 2.58}, "Ru–Ru": {"here": 2.37, "in_the_bulk": 2.98}}, "roomiest_hole's_distance_to_its_atoms_A": {"here": 2.21, "in_the_bulk": 1.67}}}, "structure": {"repeat_in_the_plane_A": [[8.9491, 0.0, 0.0], [-2.983, 14.9152, 0.0]], "lower_crystal": {"fills_the_heights_below_A": -0.149, "vectors_A": [[-2.983, 0.0, 0.0], [0.0, -14.9152, 0.0], [0.0, -4.1763, 0.5966]], "atoms_A": [["Ru", 4.475, 7.458, 0.0], ["Al", 2.983, 9.546, -0.298]]}, "atoms_between_A": [["Ru", 4.478, 7.455, -0.007], ["Ru", -1.492, 7.458, 0.0], ["Ru", 1.488, 7.461, 0.007], ["Al", 5.97, 5.362, 0.253], ["Al", 2.976, 5.366, 0.255], ["Al", 0.001, 5.366, 0.264], ["Ru", 1.487, 3.28, 0.599], ["Ru", 7.463, 3.283, 0.606], ["Ru", 4.464, 3.286, 0.608], ["Al", -0.008, 1.193, 0.91], ["Al", 2.974, 1.198, 0.917], ["Al", 5.97, 1.201, 0.917], ["Ru", 1.49, 14.022, 1.172], ["Ru", -1.494, 14.018, 1.183], ["Ru", 4.469, 14.02, 1.187], ["Al", -0.002, 11.924, 1.449], ["Al", 2.994, 11.931, 1.487], ["Al", 5.957, 11.934, 1.489], ["Ru", 1.499, 9.847, 1.826], ["Ru", -1.496, 9.844, 1.828], ["Ru", 4.488, 9.848, 1.831], ["Al", 3.012, 7.757, 2.088], ["Al", 5.966, 7.754, 2.096], ["Al", -0.002, 7.759, 2.097], ["Ru", 4.485, 5.649, 2.337], ["Ru", 1.5, 5.667, 2.342], ["Ru", 7.456, 5.657, 2.345], ["Al", 2.953, 3.573, 2.7], ["Al", 5.972, 3.572, 2.701], ["Al", 0.006, 3.579, 2.702], ["Ru", 1.465, 1.49, 3.006], ["Ru", 4.467, 1.501, 3.008], ["Ru", 7.444, 1.488, 3.026], ["Al", -0.001, 14.329, 3.26], ["Al", 5.944, 14.312, 3.269], ["Al", 2.96, 14.32, 3.271], ["Ru", 1.464, 12.219, 3.529], ["Ru", -1.473, 12.221, 3.543], ["Ru", 4.473, 12.228, 3.591], ["Al", -0.003, 10.143, 3.94], ["Al", 3.021, 10.158, 3.944], ["Al", 5.974, 10.157, 3.967], ["Ru", 1.533, 8.08, 4.155], ["Ru", -1.488, 8.064, 4.183], ["Ru", 4.503, 8.064, 4.209], ["Al", 0.003, 5.964, 4.37], ["Al", 3.022, 5.957, 4.375], ["Al", 5.98, 5.949, 4.409], ["Ru", 4.443, 3.873, 4.768], ["Ru", 7.469, 3.87, 4.795], ["Ru", 1.471, 3.885, 4.834], ["Al", 2.95, 1.83, 5.095], ["Al", 5.933, 1.821, 5.139], ["Al", -0.04, 1.812, 5.147], ["Ru", -1.516, 14.649, 5.326], ["Ru", 1.449, 14.658, 5.374], ["Ru", 4.429, 14.608, 5.39], ["Al", 2.844, 12.55, 5.536], ["Al", 6.09, 12.534, 5.572], ["Al", -0.008, 12.525, 5.61], ["Ru", 1.529, 10.453, 6.034], ["Ru", -1.465, 10.45, 6.09], ["Ru", 4.507, 10.518, 6.163], ["Al", 0.073, 8.384, 6.199], ["Al", 3.045, 8.394, 6.295], ["Al", 6.004, 8.389, 6.322], ["Ru", 1.54, 6.246, 6.406], ["Ru", 7.527, 6.25, 6.474], ["Ru", 4.513, 6.234, 6.497], ["Al", 5.93, 4.175, 6.755], ["Al", 2.95, 4.191, 6.919], ["Al", -0.02, 4.154, 6.959], ["Al", 2.89, 0.101, 7.303], ["Al", 8.894, 0.017, 7.306], ["Ru", 4.352, 2.205, 7.318], ["Ru", 1.398, 2.123, 7.331], ["Al", 5.882, 0.103, 7.386], ["Ru", 7.368, 2.178, 7.43], ["Ru", 4.434, 12.718, 7.495], ["Ru", 1.453, 12.856, 7.772], ["Ru", -1.469, 12.898, 7.802], ["Al", 0.087, 10.746, 8.113], ["Al", 2.964, 10.721, 8.255], ["Al", 0.186, 6.579, 8.342], ["Al", 6.109, 10.654, 8.362], ["Al", 6.068, 6.531, 8.363], ["Al", 3.038, 6.547, 8.368], ["Ru", -1.277, 8.584, 8.412], ["Ru", 1.566, 8.652, 8.419], ["Ru", 4.575, 8.605, 8.545], ["Al", 6.411, 3.512, 9.409], ["Ru", 3.151, 13.641, 9.51], ["Ru", 1.089, 0.282, 9.516], ["Ru", 5.645, 13.084, 9.527], ["Al", 2.668, 2.435, 9.579], ["Ru", 5.084, 1.417, 9.615], ["Ru", 0.152, 2.943, 9.625], ["Al", 0.502, 14.266, 9.648], ["Ru", 4.118, 4.571, 9.655], ["Al", 7.542, 0.857, 9.667], ["Ru", 7.728, 5.969, 10.199], ["Al", 1.518, 5.127, 10.277], ["Ru", 2.807, 7.354, 10.588], ["Al", 0.302, 8.015, 10.638], ["Al", 5.219, 6.734, 10.673], ["Ru", 1.906, 10.101, 10.682], ["Ru", 6.737, 8.798, 10.697], ["O", 7.463, 3.962, 10.875], ["Al", 4.324, 9.381, 10.96], ["Al", -0.551, 10.705, 11.096], ["Ru", 5.971, 11.392, 11.161], ["Ru", 1.08, 12.642, 11.315], ["Al", 3.535, 12.074, 11.373], ["Al", -1.402, 13.493, 11.492], ["Ru", 3.028, 0.698, 11.649], ["Ru", 5.016, 14.243, 11.654], ["Al", 2.502, 14.856, 11.714], ["Al", 0.552, 1.42, 11.818], ["Al", 4.491, 2.774, 11.826], ["Ru", 6.971, 2.048, 11.878], ["Ru", 2.038, 3.453, 11.968], ["Ru", 5.919, 4.86, 12.224], ["Al", -0.353, 4.187, 12.323], ["Al", 3.442, 5.542, 12.362], ["Ru", 0.941, 6.295, 12.47], ["Al", 7.376, 7.006, 12.61], ["Al", 2.389, 8.426, 12.841], ["Ru", 4.87, 7.678, 12.847], ["Ru", -0.076, 9.053, 12.918], ["Al", 6.418, 9.724, 13.157], ["Ru", 3.948, 10.443, 13.184], ["Al", 1.457, 11.096, 13.282], ["Ru", -1.019, 11.83, 13.337], ["Al", 5.461, 12.519, 13.515], ["Ru", 2.98, 13.213, 13.576], ["Al", 0.51, 13.912, 13.581], ["Ru", -1.979, 14.625, 13.716], ["Ru", 4.982, 1.119, 13.873], ["Al", 7.446, 0.429, 13.887], ["Al", 2.504, 1.795, 13.955], ["Ru", 0.021, 2.484, 14.082], ["Al", 6.481, 3.192, 14.196], ["Ru", 3.994, 3.873, 14.204], ["Al", 1.511, 4.579, 14.357], ["Ru", -1.013, 5.285, 14.484], ["Al", 5.457, 5.938, 14.601], ["Ru", 2.95, 6.679, 14.692], ["Al", 0.46, 7.368, 14.801], ["Ru", 6.927, 8.039, 14.955], ["Al", 4.431, 8.781, 15.128], ["Ru", 1.944, 9.443, 15.141], ["Al", -0.537, 10.137, 15.251], ["Ru", 5.93, 10.843, 15.389], ["Al", 3.448, 11.522, 15.482], ["Ru", 0.962, 12.225, 15.515], ["Al", -1.521, 12.927, 15.62], ["Ru", 4.939, 13.626, 15.759], ["Al", 2.464, 14.32, 15.812]], "upper_crystal": {"fills_the_heights_above_A": 15.861, "vectors_A": [[-8.9491, 0.0, 0.0], [2.983, -14.9152, 0.0], [3.9774, 1.3921, 0.1989]], "atoms_A": [["Ru", 7.933, -1.291, 15.712], ["Al", 5.447, -0.595, 15.812]]}}, "run_times": ["relaxations of the guest in the boundary's holes, on the learned potential PET-MAD (312 atoms): 1,432 s on 32 vCPUs (AMD EPYC).", "r²SCAN relaxation of the boundary with its guest, in our DFT code (312 atoms): 20 s on one H100.", "r²SCAN single points of the grains' perfect crystals, in our DFT code, 2 runs (2 atoms): 7 to 11 s each on one H200.", "r²SCAN relaxation of the clean boundary, in our DFT code (310 atoms): 16 s on one H200.", "relaxations of the guest in the perfect crystal's holes, on the learned potential PET-MAD (145 atoms): 108 s on 32 vCPUs (AMD EPYC).", "r²SCAN relaxation of the guest in the perfect crystal, in our DFT code (145 atoms): 10 s on one H200.", "r²SCAN single point of the perfect supercell, in our DFT code, 2 runs (144 atoms): 10 to 57 s each on one H200.", "r²SCAN single point of the guest in the perfect crystal, in our DFT code (145 atoms): 59 s on one H200.", "PBEsol relaxation of the bulk, in our DFT code (2 atoms): 6 s on 16 vCPUs (AMD EPYC).", "PBEsol single point of the guest in the perfect crystal, in our DFT code (145 atoms): 39 s on one H200.", "PBEsol single point of the perfect supercell, in our DFT code (144 atoms): 30 s on one H200.", "RPBE relaxation of the bulk, in our DFT code (2 atoms): 6 s on 16 vCPUs (AMD EPYC).", "RPBE single point of the guest in the perfect crystal, in our DFT code (145 atoms): 38 s on one H200.", "RPBE single point of the perfect supercell, in our DFT code (144 atoms): 30 s on one H200.", "r²SCAN single point of the bicrystal with its guests, in our DFT code (312 atoms): 317 s on one H100.", "PBEsol single point of the bicrystal with its guests, in our DFT code (312 atoms): 72 s on one H100.", "PBEsol single points of the grains' perfect crystals, in our DFT code (2 atoms): 10 s on one H200.", "RPBE single point of the bicrystal with its guests, in our DFT code (312 atoms): 114 s on one H100.", "RPBE single points of the grains' perfect crystals, in our DFT code (2 atoms): 10 s on one H200.", "r²SCAN single point of the bicrystal, in our DFT code (310 atoms): 264 s on one H100.", "PBEsol single point of the bicrystal, in our DFT code (310 atoms): 63 s on one H200.", "RPBE single point of the bicrystal, in our DFT code (310 atoms): 69 s on one H200.", "r²SCAN transmission in our DFT code (459 atoms): 801 s on one H100.", "PBEsol transmission in our DFT code (459 atoms): 756 s on one H100.", "LAK transmission in our DFT code (459 atoms): 945 s on one H100.", "r²SCAN transmission in our DFT code (458 atoms): 410 s on one H200.", "PBEsol transmission in our DFT code (458 atoms): 364 s on one H200.", "LAK transmission in our DFT code (458 atoms): 441 s on one H200.", "r²SCAN relaxation of the boundary with its guests taken out again, in our DFT code (310 atoms): 21 s on one H100."]}